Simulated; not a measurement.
{"formula": "NaEuPd2Sn4", "space_group": "Amm2", "property": "Mössbauer parameters", "of": {"nucleus": "151Eu"}, "method": {"name": "r²SCAN", "program": "dft", "known_error": "In our tests its isomer shifts missed 26 measured ones by 1.3 mm/s on average, of a range of 14."}, "notes": ["The parameters are for atoms at rest. Velocities are for the γ ray of 21.54 keV. The coupling is eQVzz, for the ground level's tabulated quadrupole moment Q of +903 mb (Stone, IAEA, INDC(NDS)-0833, 2021).", "The isomer shift is against EuF₃, from the density at the nucleus by a straight line that is fitted to the measured shifts of 26 sites. It spreads the shifts of Eu(II) about half as widely again as they are measured. For Eu(III) it has held only in oxides and a fluoride. Beside Cl and Br, r²SCAN left that ion partly divalent, and its shift 4 mm/s too low. We haven't compared this nucleus's calculated couplings with measured ones.", "Spin–orbit coupling is left out, which can move the gradients at and beside Eu and Sn. In our tests it moved some heavy elements' by next to nothing, and Bi's in Bi₂Se₃ by over half.", "The gradients are those of the magnetic state, whose order, uneven filling of the orbitals or slight distortion can give a site a gradient or an asymmetry that the structure's symmetry forbids.", "In a metal, Eu that is really trivalent or of intermediate valence can come out too nearly divalent, with a shift that is several mm/s too low.", "Where the asymmetry is near 1, the signs and Vzz's axis say little.", "The remaining notes are on the crystal's structure and ground state.", "r²SCAN puts Eu's filled 4f levels too high, which narrows the gap of a compound of divalent Eu or closes it, and its volume can be 5% too small.", "r²SCAN can choose the wrong magnetic order in a metal."], "caution": "The crystal's structure or ground state is in some doubt; see the notes after the results.", "values": {"sites": {"Eu": {"isomer_shift_mm_per_s": -9.8, "quadrupole_coupling_mm_per_s": -9.72, "Vzz_1e21_V_per_m2": -7.74, "asymmetry": 0.97, "Vzz_axis": "along c (towards a neighbouring Pd)"}}}, "structure": {"cell": {"a": 7.434, "b": 4.473, "c": 11.232}, "sites": [["Na", "2a", 0, 0, 0], ["Eu", "2b", 0.5, 0, 0.131], ["Pd", "2a", 0, 0, 0.2704], ["Pd", "2b", 0.5, 0, 0.8569], ["Sn", "4c", 0.2007, 0, 0.7109], ["Sn", "4c", 0.2945, 0, 0.4225]], "relaxed_in": "r²SCAN", "starting_structure": "a calculated one from the Open Quantum Materials Database"}, "ground_state": {"method": "r²SCAN", "program": "dft", "energy_above_hull_meV_per_atom": 0, "magnetic_order": "ferromagnetic", "kind_of_order_is_decided_in_this_method": false}, "notes_on_the_results": {"notes": ["No hyperfine field is given, since in our tests at Eu and Gd its contact part was 3 to 8 times the whole measured field.", "The remaining notes are on the crystal's structure and ground state.", "The magnetic order is undecided, since the lowest states are too close to rank with confidence.", "Spin–orbit coupling takes the ground state's density of states at the Fermi level from 0.43 to 0.56 per eV per atom."]}, "run_times": {"this_property": ["r²SCAN single point with electric field gradients, 2 runs (8 atoms, spin-polarised): 93 s (2,160 k-points) and 1.9 min (960 k-points) on 16 vCPUs."]}}